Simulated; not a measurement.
{"formula": "Na3Mo(PO4)2", "space_group": "P-3m1", "property": "relaxed structure and formation energy", "method": {"name": "r²SCAN+U (U = 2.7 eV on Mo)", "program": "our DFT code", "known_error": "On oxides and halides with a U in our tests, it missed measured formation enthalpies by 0.03 eV per atom and volumes by 1% on average. Its competing phases and elements may have used any of our builds. Put on one zero, their energies agreed within 0.13 meV per atom in nine of ten, but about one magnetic run in fifty ended in another state."}, "notes": ["The hull is built from a list of measured and predicted phases of these elements, in the same method. Most of those were relaxed by a learned potential and then loosely by DFT, which in a few left the potential's cell as it was.", "The energies of the metals with a U, and of O₂, F₂ and Cl₂, each have a shift that is fitted to measured formation enthalpies.", "A label such as Na1 counts that element's sites, in the structure's order.", "The formation energy is relative to bcc Na, Mo's fitted energy, black P (measured enthalpies usually start from red P or else from white P, which lies higher) and O₂'s fitted energy.", "Our list of phases has no other structure of this formula, so none was compared.", "In r²SCAN+U, our DFT code puts Mo₂O₃, of which our lists have no measured sample, 0.2 eV per Mo below a mixture of Mo and MoO₂, with the metal at its fitted energy. VASP, whose U acts on other orbitals, puts it 0.1 eV above. So the energy of a reaction in which trivalent Mo changes its valence is unsure by a few tenths of an eV per Mo, which can bear on the energy above the hull. The U also works against Mo–Mo bonds, and removes the pairs of MoO₂'s measured structure.", "Its gap is called direct or indirect in the zone of the magnetic cell, which is twice as large as the crystal's primitive cell and folds its bands.", "The gap in r²SCAN+U may be too narrow, but a U on Mo or W can also open a gap in a crystal that is really a metal.", "r²SCAN+U can choose the wrong magnetic order, or give one to a crystal that really has none."], "caution": "Some of these results are doubtful; see the notes after them.", "structure": {"cell": {"a": 5.357, "c": 6.764}, "sites": [["Na", "1a", 0, 0, 0], ["Na", "2d", "1/3", "2/3", 0.3138], ["Mo", "1b", 0, 0, 0.5], ["P", "2d", "1/3", "2/3", 0.7766], ["O", "2d", "1/3", "2/3", 0.9966], ["O", "6i", 0.1779, 0.8221, 0.6917]], "relaxed_in": "r²SCAN+U (U = 2.7 eV on Mo)", "before_relaxation": {"source": "a calculated one from the Alexandria database", "space_group": "P-3m1", "cell": {"a": 5.433, "c": 6.972}, "sites": [["Na", "1a", 0, 0, 0], ["Na", "2d", "1/3", "2/3", 0.2977], ["Mo", "1b", 0, 0, 0.5], ["P", "2d", "1/3", "2/3", 0.7705], ["O", "2d", "1/3", "2/3", 0.9858], ["O", "6i", 0.1783, 0.8217, 0.6894]]}}, "values": {"formation_energy_eV_per_atom": -2.395, "energy_above_hull_meV_per_atom": 24, "band_gap_eV": 3.91, "gap_is_direct": false, "least_direct_gap_eV": 4.13, "density_g_per_cm3": 3.51, "volume_Å3_per_atom": 12.01, "magnetic_order": "antiferromagnetic", "kind_of_order_is_decided_in_this_method": true, "net_moment_μB_per_formula_unit": 0.0, "dimensions_of_bonding": 3, "is_polar": false, "nearest_neighbours_Å": {"P–O": 1.49, "Mo–O": 2.1, "Na–O": 2.15}, "neighbours": {"Na1": "12 O (6 at 2.66 and 6 at 3.09 Å)", "Na2": "10 O (1 at 2.15, 6 at 2.68 and 3 at 2.93 Å)", "Mo": "6 O at 2.10 Å [MoO₆ octahedron, angles 86 to 94°]", "P": "4 O (1 at 1.49 and 3 at 1.55 Å)", "O1": "1 P at 1.49 Å and 4 Na (1 at 2.15 and 3 at 3.09 Å)", "O2": "1 P at 1.55 Å, 1 Mo at 2.10 Å (P–O–Mo 164°) and 4 Na (1 at 2.66, 2 at 2.68 and 1 at 2.93 Å)"}, "shortest_distances_of_other_pairs_Å": {"Na–P": 3.13, "Na–Mo": 3.34, "Na–Na": 3.75}, "lowest_mixture_of_other_formulas": [{"formula": "Na4P2O7", "space_group": "P2_12_12_1", "share_of_atoms": 0.619, "formation_energy_eV_per_atom": -2.502, "structure_is_from": "the Materials Project"}, {"formula": "NaMoP2O7", "space_group": "P2_1/c", "share_of_atoms": 0.262, "formation_energy_eV_per_atom": -2.447, "structure_is_from": "the Materials Project"}, {"formula": "Mo2O3", "space_group": "R-3c", "share_of_atoms": 0.119, "formation_energy_eV_per_atom": -1.926, "structure_is_by_analogy": true}], "energy_above_that_mixture_meV_per_atom": 24}, "notes_on_the_results": {"notes": ["DFT reaches this structure both by itself and after a learned potential has taken the relaxation's first steps. No distortion of lower symmetry was looked for, except any that an order of spins or orbitals brings, so the crystal may be unstable against one.", "Through its 12 O, Na1 shares faces with 6 Na and 2 Mo, edges with 6 Na and 6 P, and corners with 6 Na. Through its 10 O, Na2 shares faces with 6 Na, 3 Mo and 1 P, edges with 3 P, and corners with 9 Na and 1 P. Through its 6 O, Mo shares faces with 8 Na, and corners with 6 P. Through its 4 O, P shares a face with 1 Na, edges with 6 Na, and corners with 1 Na and 3 Mo.", "A non-collinear magnetic order, of which none was calculated, is likely to be lower.", "Occupations of the d shells' natural orbitals, out of 1 for each spin, with U = 2.7 eV on Mo: Mo, majority 0.99 × 2, 0.98, 0.26 × 2 and minority 0.23 × 2, 0.12, 0.11 × 2."]}, "run_times": {"relaxation_and_ground_state": ["The learned potential PET-MAD, first guess at the structure, which DFT may not use (14 atoms): 11 s on 4 vCPUs (AMD EPYC).", "Our DFT code, r²SCAN+U single point, 5 runs (spin-polarised): from 9 s (14 atoms, 72 k-points) to 23 s (14 atoms, 288 k-points) on 4 vCPUs (Intel Xeon), summing to 70 s.", "Our DFT code, r²SCAN+U single point, 3 runs (28 atoms, spin-polarised): from 12 s (36 k-points, light settings) to 25 s (144 k-points) on 16 vCPUs (Intel Xeon), summing to 54 s.", "Our DFT code, r²SCAN+U relaxation (14 atoms, 72 k-points, spin-polarised, 7 steps): 10 s on 16 vCPUs (Intel Xeon).", "Our DFT code, r²SCAN+U relaxation (14 atoms, 36 k-points, spin-polarised, 7 steps): 14 s on 4 vCPUs (Intel Xeon).", "Our DFT code, r²SCAN+U single point (14 atoms, 72 k-points, light settings): 7 s on 4 vCPUs (Intel Xeon).", "Our DFT code, r²SCAN+U single point with band energies, 2 runs (28 atoms, 144 k-points, spin-polarised): 54 s (bands at 69 k-points) and 69 s (bands at 74 k-points) on 16 vCPUs (Intel Xeon).", "Together these used 57 vCPU-minutes."]}}